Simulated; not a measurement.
{"formula": "Sr7Ru4O19", "space_group": "C2/m", "property": "effective masses", "method": {"name": "HSE06 without spin–orbit coupling or phonons, as the bare bands' conductivity masses, averaged over each edge's carriers at 300 K", "program": "dft", "known_error": "We have no test on magnets or on bands so narrow or on so narrow a gap, and in our tests on 15 crystals without moments and with gaps over 1 eV, HSE06's electron masses were typically 10% from the measured ones, while holes' are less sure."}, "notes": ["Holes at 300 K, from the DFT code's levels in HSE06, without spin–orbit coupling, which isn't set up here for magnets. The sums are on a k-mesh of 768 points, which is filled where there are carriers. HSE06's levels were found at 381 distinct points, and give a gap of 0.50 eV.", "The remaining notes are on the crystal's structure and ground state.", "Without a U, r²SCAN can turn an insulating oxide or halide with moments into a metal.", "r²SCAN can give a metal moments that are too large, or that the real one lacks, and can choose the wrong order."], "caution": "Some of these results are doubtful; see the notes after them.", "structure": {"cell": {"a": 13.576, "b": 5.548, "c": 10.345, "beta": 98.58}, "sites": [["Sr", "2a", 0, 0, 0], ["Sr", "4i", 0.0793, 0, 0.6687], ["Sr", "4i", 0.2988, 0, 0.9086], ["Sr", "4i", 0.3616, 0, 0.5495], ["Ru", "4i", 0.1729, 0, 0.2847], ["Ru", "4i", 0.4634, 0, 0.1783], ["O", "2b", 0, 0.5, 0], ["O", "4i", 0.1042, 0, 0.433], ["O", "4i", 0.1989, 0, 0.119], ["O", "4i", 0.4513, 0, 0.355], ["O", "8j", 0.0704, 0.2551, 0.216], ["O", "8j", 0.1276, 0.2558, 0.8748], ["O", "8j", 0.2405, 0.2605, 0.6518]], "relaxed_in": "r²SCAN", "starting_structure": "a guess, made by putting other elements into another crystal's structure, and relaxing or resizing it with learned potentials"}, "values": {"electron_mass_mₑ": 8.4, "electron_mass_in_the_lightest_direction_mₑ": 4.9, "electron_mass_in_the_heaviest_direction_mₑ": "over 50", "electron_density_of_states_mass_mₑ": 8.2, "effective_density_of_conduction_states_at_300_K_per_cm3": 5.9e+20, "hole_mass_mₑ": 6.2, "hole_mass_in_the_lightest_direction_mₑ": 2.3, "hole_mass_in_the_heaviest_direction_mₑ": "over 50", "hole_density_of_states_mass_mₑ": 8.8, "effective_density_of_valence_states_at_300_K_per_cm3": 6.6e+20}, "ground_state": {"method": "r²SCAN", "program": "dft", "energy_above_hull_meV_per_atom": 0, "magnetic_order": "antiferromagnetic"}, "notes_on_the_results": {"notes": ["Electrons at 300 K, from the DFT code's levels in HSE06, without spin–orbit coupling, which isn't set up here for magnets. The sums are on a k-mesh of 1,200 points, which is filled where there are carriers. HSE06's levels were found at 601 distinct points, and give a gap of 0.50 eV.", "Over all their valleys, the conductivity mass is 4.90 mₑ along b, 6.73 along c and 170 normal to the bc plane, with a harmonic mean of 8.37. The density-of-states mass is 8.23 mₑ, and so the complexity factor is 1.0, which is that mass over the conductivity mass's harmonic mean in all three directions, both unrounded, to the power 3/2. Somewhere among the calculated states within 0.1 eV of the edge, the band meets the next of its spin.", "A mass over 50 mₑ is only rough.", "The magnetic cell is twice as large as the crystal's primitive cell. That folds the bands, so the next band can be the same one, brought from another wavevector.", "In these bands the largest site moment is 1.39 μB, against r²SCAN's 1.12 μB. The masses are averaged over any magnetic domains, with the moments held in their order, which a real crystal may have lost at 300 K.", "The least direct gap is only 0.51 eV. Light masses often go nearly as that gap, and then share HSE06's error in it. Their mean at 300 K can be well above the mass at the edge itself.", "Over all their valleys, the conductivity mass is 2.26 mₑ along b, 37.3 at 6° from c and 87 at 6° from the normal to the bc plane, with a harmonic mean of 6.24. The density-of-states mass is 8.82 mₑ, and so the complexity factor is 1.7, which is that mass over the conductivity mass's harmonic mean in all three directions, both unrounded, to the power 3/2. Somewhere among the calculated states within 0.1 eV of the edge, the band meets the next of its spin.", "HSE06 can hold up moments and open a false gap in a compound of a 4d or 5d metal that is really a metal, as many ruthenates and molybdates are.", "Real carriers in bands so narrow often hop as small polarons, which are left out.", "The remaining notes are on the crystal's structure and ground state.", "The ground state leaves out spin–orbit coupling, which is strong on Ru, and can change or remove the moments, and with them the order and any gap."]}, "run_times": {"this_property": ["HSE06 single point with band energies, 136 runs (60 atoms, 8 k-points, spin-polarised): from 98 s (bands at 2 k-points) to 6.5 min (bands at 8 k-points) on 32 vCPUs, summing to 6.5 h.", "PBEsol+U single point, 6 runs (60 atoms, 4 k-points, spin-polarised): 24 to 41 s each on 4 vCPUs (AMD EPYC), summing to 3.5 min.", "PBEsol+U search for the lowest filling of the orbitals (60 atoms, 4 k-points, spin-polarised, light settings): 3.7 min on 16 vCPUs (AMD EPYC).", "HSE06 single point with band energies (60 atoms, 8 k-points, bands at 5 k-points, spin-polarised): 23 min on 32 vCPUs (AMD EPYC).", "Together these used 222 vCPU-hours."]}}